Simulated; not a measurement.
{"formula": "Ga2GeO5", "space_group": "Pnnm", "property": "spin–orbit splittings at the band edges", "method": {"name": "r²SCAN with spin–orbit coupling", "program": "dft", "known_error": "In our tests on 11 semiconductors with no atom heavier than tellurium, r²SCAN's split-off energies were typically 5% under the measured ones (in Carrier and Wei, arXiv:cond-mat/0403409), while its gaps are usually too narrow, and its spin splittings have had only one test against measurement (Sakano et al., arXiv:1205.3005)."}, "notes": ["The bands, and so the gap, were made self-consistent with spin–orbit coupling, with no atom moved.", "The crystal has an inversion, which with time reversal keeps every level twofold, so no band's spins are split.", "The remaining notes are on the crystal's structure and ground state.", "The gap in r²SCAN is typically 20 to 30% too narrow, by our tests."], "structure": {"cell": {"a": 8.12, "b": 8.286, "c": 5.842}, "sites": [["Ga", "4e", 0, 0, 0.2437], ["Ga", "4g", 0.1304, 0.3601, 0], ["Ge", "4g", 0.2464, 0.7511, 0], ["O", "4g", 0.0741, 0.1367, 0], ["O", "4g", 0.1003, 0.5983, 0], ["O", "4g", 0.4309, 0.638, 0], ["O", "8h", 0.2289, 0.8732, 0.2439]], "relaxed_in": "r²SCAN", "starting_structure": "a calculated one from the Materials Cloud three-dimensional crystals database, as copied in the data set Massive Atomic Diversity"}, "values": {"r²SCAN_gap_without_the_coupling_eV": 3.29, "r²SCAN_gap_with_the_coupling_eV": 3.29, "valence_top_at": "Γ", "conduction_bottom_at": "Γ", "valence_spin_splitting_meV": 0, "valence_spin_splitting_coefficient_α_eV_Å": 0, "conduction_spin_splitting_meV": 0, "conduction_spin_splitting_coefficient_α_eV_Å": 0}, "ground_state": {"method": "r²SCAN", "program": "dft", "energy_above_hull_meV_per_atom": 14, "magnetic_order": "none"}, "notes_on_the_results": {"notes": ["Without the coupling, neither edge is a threefold level that lies clear of the other bands, so no split-off energy is given."]}, "run_times": {"this_property": ["r²SCAN+SOC single point with band energies (32 atoms, 24 k-points, with a search for the band edges): 10 min on 16 vCPUs (AMD EPYC)."]}}